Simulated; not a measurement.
{"material": "amorphous SiO₂/largely crystalline HfO₂ with an oxide layer of 75% Ti and 25% Y", "family": "dipole layers between amorphous silica and largely crystalline hafnia", "design": {"dopant": "Ti", "codopant": "Y", "share": 25}, "added_cations_1e14_per_cm2": {"Ti": 5.44, "Y": 1.81}, "method": "Learned potentials made this structure. NEP89 quenched the two films, and PET-MAD relaxed them, and then, with every mass set to 25 u, melted the middle of the stack at 5000 K, held it at 3200 K for 4.5 ps, cooled it to 1400 K in 9 ps and then to 100 K, and relaxed it. r²SCAN at 500 eV (PAW, Γ point, dipole correction) then relaxed it for up to 12 steps, towards 0.12 eV/Å. Atoms tagged 0 stayed where the potentials put them, and those tagged 2 moved as one body. The undoped stacks' and crystalline oxides' values were calculated beforehand in the DFT code, with the same PAW files. A threshold shift is the vacuum step of a blank, which is the same stack with a layer of HfO₂, less this stack's.", "check_against_measurements": "This method missed its check: for six elements, differences between mean shifts were 0.32 V off, where 0.25 was allowed and predicting no change gives 0.44. That supports a large change's direction, and not its size. The other quantities are unchecked. Measured with Ti alone, in other stacks: about +0.25 V for 1 nm of its oxide (Maeng et al., Applied Physics Letters 96, 082905, 2010). Measured with Y alone, in other stacks: −0.14 V for 0.1 nm of its oxide, and −0.22 V for 0.7 nm (Zheng et al., IEEE Transactions on Electron Devices, 2022).", "limits": "There is no silicon channel, gate metal or fixed charge, and the layer was put at the interface by hand. The potentials have no explicit long-range electrostatics. PET-MAD's energies favour large dipoles more than r²SCAN's do, so it probably exaggerates differences between layers. The slab's free faces can set its gap. The melt's height is fixed by an assumed volume for each oxide, which the added thickness mostly repeats.", "note": "This is one small glass. Its step scatters from glass to glass by 0.6 to 1.2 V, depending on the layer, so only the mean of many is a prediction. A state's shares are as the DFT code divides it among the atoms, and another division would give other shares.", "zero_of_the_shifts": "The blank only adds HfO₂ to HfO₂, which should shift nothing, yet its vacuum step lies 0.26 ± 0.05 V from that of the stack with no layer, for an unknown cause. So the zero of these shifts is unsure by about that much, and those from the blank were mostly more negative than the measured ones. This layer's mean shift is negative from the blank and positive from the stack with no layer, so the calculation doesn't show which way it moves a threshold.", "threshold_shift_of_all_cells_V": {"mean": -0.105, "standard_error": 0.063, "cells": 127, "mean_from_the_stack_with_no_layer": 0.158}, "r2SCAN": {"vacuum_step_hafnia_less_silica_eV": -1.046, "slab_gap_eV": 2.626, "highest_filled_state_shares": {"Si": 0.0, "O": 0.95, "Hf": 0.05, "Ti": 0.0, "Y": 0.0}, "lowest_empty_state_shares": {"Si": 0.01, "O": 0.19, "Hf": 0.01, "Ti": 0.78, "Y": 0.01}, "threshold_shift_V": -0.749, "largest_force_left_eV_per_angstrom": 0.078, "dopants": {"Ti": {"effective_coordination_number": 4.6, "oxygen_bond_angstrom": 1.879, "share_of_its_oxygens_on_Si": 0.24, "share_of_its_oxygens_on_Hf": 0.72}, "Y": {"effective_coordination_number": 4.55, "oxygen_bond_angstrom": 2.227, "share_of_its_oxygens_on_Si": 0.3, "share_of_its_oxygens_on_Hf": 0.6}}, "Si_O_Si_bridges": 44, "oxygens_on_one_Si": 8, "O_O_bonds": 0}, "structure_from_the_learned_potentials": {"cell_angstrom": [10.5, 10.5, 29.0], "elements": "Si O O Si O O Si O O O O O O O O O O O Si Si O Si O O O O Si Si O O Si O O Si Si O Si O Si Si O O O O Si Si O O O O O O O Si Si O O O Si Si Si O O Si O O O Si O O O Si O O O O Hf O O O O Hf O O O O Hf O O O O O O Hf O Hf O O Hf O O O O Hf Hf Hf Hf Hf O Hf Hf Hf Hf O Hf Hf Hf O Hf O O O O Hf O Hf O O O O O O O O O O Hf O O Hf O Hf O O O O O O Ti Ti Ti O O Ti Ti O Ti Y O Y O O O O O O O", "tags": "00100110100011011001000010011011101100100111100001101101110010010111010111121121111211222212122221221222112121112122112211122111221212221122211211111111111111111111111", "positions_angstrom": [[9.808, 4.388, 6.163], [6.827, 3.411, 7.956], [0.233, 4.99, 12.849], [0.954, 9.727, 6.61], [6.502, 7.398, 5.614], [4.974, 6.714, 9.978], [2.992, 4.525, 9.398], [2.878, 5.903, 8.519], [10.351, 6.229, 10.023], [0.759, 0.532, 5.624], [5.803, 4.938, 6.166], [9.678, 7.114, 7.618], [9.68, 0.575, 12.379], [5.668, 1.423, 12.508], [9.866, 4.404, 7.777], [3.268, 8.502, 9.297], [10.482, 7.234, 14.975], [4.779, 7.23, 7.451], [6.358, 0.833, 6.598], [8.981, 10.166, 11.212], [8.28, 4.0, 5.768], [10.03, 7.358, 6.055], [0.396, 3.266, 5.67], [7.738, 0.859, 7.497], [6.141, 4.353, 10.402], [0.888, 8.255, 5.929], [6.811, 3.658, 6.36], [9.294, 7.118, 10.948], [2.234, 9.69, 11.367], [4.859, 0.7, 7.314], [10.411, 4.653, 9.364], [3.581, 9.148, 13.545], [6.036, 1.776, 9.91], [3.263, 0.778, 7.748], [5.822, 3.26, 9.241], [3.544, 4.829, 10.915], [3.914, 7.117, 8.794], [10.159, 9.804, 7.632], [4.37, 1.828, 13.398], [6.037, 6.415, 6.809], [4.265, 3.652, 8.775], [3.889, 4.154, 16.212], [8.123, 7.564, 9.941], [1.438, 4.038, 9.418], [5.078, 5.448, 10.979], [0.844, 1.93, 6.475], [7.196, 6.24, 7.968], [6.655, 10.052, 5.617], [10.175, 5.834, 5.488], [1.229, 10.247, 13.903], [9.55, 3.947, 10.6], [2.39, 1.992, 7.038], [6.799, 8.193, 13.965], [3.374, 9.832, 10.215], [7.415, 8.677, 6.011], [9.627, 8.637, 11.503], [10.136, 1.814, 14.757], [3.13, 0.702, 9.353], [9.21, 0.554, 8.144], [8.287, 7.394, 8.386], [10.245, 0.44, 13.89], [6.299, 2.237, 5.753], [8.869, 8.301, 5.367], [2.541, 10.156, 12.901], [10.222, 1.77, 7.675], [8.62, 6.064, 12.031], [4.872, 10.027, 10.813], [5.998, 0.659, 11.117], [7.6, 8.695, 7.654], [9.234, 0.317, 9.75], [2.43, 9.941, 7.278], [9.332, 4.514, 12.15], [1.291, 4.703, 17.961], [8.262, 8.415, 16.488], [6.183, 5.703, 20.022], [6.358, 8.97, 23.622], [0.263, 3.158, 16.668], [5.188, 2.826, 17.718], [2.86, 8.973, 23.624], [8.491, 3.528, 13.114], [10.441, 7.181, 17.81], [9.05, 6.474, 16.368], [1.883, 2.248, 17.475], [4.605, 6.567, 21.619], [2.908, 5.252, 19.925], [7.859, 8.177, 19.149], [4.603, 2.57, 23.196], [9.857, 6.531, 23.581], [1.107, 9.292, 21.81], [2.857, 3.718, 23.633], [10.014, 2.422, 18.565], [6.354, 1.277, 23.566], [9.449, 9.809, 14.757], [2.857, 10.407, 22.09], [1.099, 1.322, 21.611], [6.359, 10.408, 22.094], [4.603, 1.317, 21.61], [1.675, 3.868, 14.92], [9.858, 10.411, 22.096], [9.858, 8.975, 23.628], [9.798, 5.482, 19.964], [4.608, 9.29, 21.805], [8.107, 1.321, 21.614], [4.609, 7.824, 23.2], [1.17, 1.217, 19.313], [6.596, 9.38, 18.27], [1.104, 2.569, 23.201], [3.115, 3.849, 18.172], [6.352, 3.718, 23.623], [1.062, 6.236, 19.269], [7.989, 6.319, 19.528], [8.318, 1.529, 19.398], [8.11, 7.824, 23.201], [7.586, 5.61, 17.593], [6.355, 5.158, 22.099], [2.856, 5.159, 22.106], [3.145, 9.337, 18.381], [6.405, 3.147, 15.409], [1.108, 7.826, 23.206], [9.855, 1.279, 23.571], [8.718, 3.069, 16.38], [5.94, 9.536, 16.164], [6.731, 2.671, 19.766], [9.857, 5.161, 22.107], [8.11, 6.57, 21.618], [5.927, 4.642, 16.676], [9.883, 0.301, 19.991], [3.168, 2.543, 19.642], [8.108, 4.044, 21.813], [8.111, 9.292, 21.808], [2.601, 7.619, 19.29], [2.857, 6.53, 23.577], [4.206, 3.433, 13.386], [2.853, 1.276, 23.561], [1.106, 4.045, 21.818], [6.36, 6.528, 23.571], [5.771, 1.287, 16.331], [1.24, 10.169, 18.009], [4.602, 4.041, 21.808], [8.105, 2.572, 23.2], [9.854, 3.72, 23.633], [5.028, 1.667, 19.559], [2.833, 0.022, 19.984], [1.103, 6.572, 21.623], [4.577, 5.507, 18.064], [7.931, 5.664, 14.862], [3.052, 1.183, 12.719], [10.286, 4.97, 15.899], [6.7, 6.372, 13.809], [4.414, 6.543, 19.562], [0.81, 5.649, 14.442], [4.448, 1.236, 14.908], [7.481, 0.681, 17.738], [8.184, 2.608, 14.778], [7.576, 9.43, 15.126], [2.707, 8.611, 16.508], [3.323, 4.482, 14.577], [4.206, 8.023, 15.121], [4.705, 0.286, 17.978], [0.525, 8.956, 16.305], [2.614, 6.224, 14.382], [5.394, 6.036, 15.169], [5.592, 5.896, 12.429], [4.972, 8.162, 18.698], [7.376, 0.865, 14.94], [6.392, 0.025, 19.976], [7.372, 10.316, 11.377]]}, "structure_after_r2SCAN": {"cell_angstrom": [10.5, 10.5, 29.0], "elements": "Si O O Si O O Si O O O O O O O O O O O Si Si O Si O O O O Si Si O O Si O O Si Si O Si O Si Si O O O O Si Si O O O O O O O Si Si O O O Si Si Si O O Si O O O Si O O O Si O O O O Hf O O O O Hf O O O O Hf O O O O O O Hf O Hf O O Hf O O O O Hf Hf Hf Hf Hf O Hf Hf Hf Hf O Hf Hf Hf O Hf O O O O Hf O Hf O O O O O O O O O O Hf O O Hf O Hf O O O O O O Ti Ti Ti O O Ti Ti O Ti Y O Y O O O O O O O", "tags": "00100110100011011001000010011011101100100111100001101101110010010111010111121121111211222212122221221222112121112122112211122111221212221122211211111111111111111111111", "positions_angstrom": [[9.808, 4.388, 6.163], [6.827, 3.411, 7.956], [0.401, 4.97, 12.693], [0.954, 9.727, 6.61], [6.502, 7.398, 5.614], [4.981, 6.719, 9.966], [3.012, 4.531, 9.404], [2.878, 5.903, 8.519], [10.418, 6.216, 9.974], [0.759, 0.532, 5.624], [5.803, 4.938, 6.166], [9.678, 7.114, 7.618], [9.826, 0.502, 12.352], [5.834, 1.321, 12.445], [9.866, 4.404, 7.777], [3.269, 8.506, 9.261], [10.759, 7.209, 14.768], [4.779, 7.23, 7.451], [6.358, 0.833, 6.598], [9.086, 10.14, 11.181], [8.28, 4.0, 5.768], [10.03, 7.358, 6.055], [0.396, 3.266, 5.67], [7.738, 0.859, 7.497], [6.148, 4.347, 10.402], [0.888, 8.255, 5.929], [6.811, 3.658, 6.36], [9.377, 7.101, 10.899], [2.345, 9.696, 11.351], [4.859, 0.7, 7.314], [10.456, 4.642, 9.322], [3.867, 9.216, 13.422], [6.084, 1.761, 9.868], [3.263, 0.778, 7.748], [5.828, 3.257, 9.242], [3.562, 4.854, 10.919], [3.914, 7.117, 8.794], [10.159, 9.804, 7.632], [4.568, 1.825, 13.311], [6.037, 6.415, 6.809], [4.265, 3.652, 8.775], [4.216, 4.152, 16.012], [8.155, 7.525, 9.946], [1.471, 4.016, 9.387], [5.105, 5.464, 10.982], [0.844, 1.93, 6.475], [7.196, 6.24, 7.968], [6.655, 10.052, 5.617], [10.175, 5.834, 5.488], [1.464, 10.205, 13.864], [9.594, 3.926, 10.53], [2.39, 1.992, 7.038], [7.136, 8.153, 13.75], [3.445, 9.828, 10.17], [7.415, 8.677, 6.011], [9.734, 8.61, 11.43], [10.418, 1.804, 14.626], [3.155, 0.711, 9.35], [9.21, 0.554, 8.144], [8.287, 7.394, 8.386], [10.473, 0.396, 13.836], [6.299, 2.237, 5.753], [8.869, 8.301, 5.367], [2.757, 10.179, 12.846], [10.222, 1.77, 7.675], [8.714, 6.034, 11.989], [4.973, 9.988, 10.692], [6.105, 0.601, 11.034], [7.6, 8.695, 7.654], [9.309, 0.338, 9.742], [2.43, 9.941, 7.278], [9.476, 4.49, 12.074], [1.66, 4.665, 17.743], [8.415, 8.337, 16.356], [6.565, 5.583, 19.811], [6.75, 8.854, 23.405], [0.578, 3.136, 16.525], [5.498, 2.772, 17.546], [3.252, 8.856, 23.407], [8.662, 3.487, 13.014], [10.815, 7.152, 17.59], [9.359, 6.477, 16.187], [2.217, 2.212, 17.264], [4.996, 6.451, 21.402], [3.288, 5.162, 19.712], [8.228, 8.068, 18.964], [4.995, 2.453, 22.979], [10.248, 6.415, 23.364], [1.498, 9.176, 21.593], [3.248, 3.602, 23.416], [10.379, 2.344, 18.395], [6.746, 1.16, 23.349], [9.731, 9.774, 14.749], [3.249, 10.291, 21.873], [1.49, 1.205, 21.394], [6.75, 10.291, 21.876], [4.994, 1.2, 21.393], [1.963, 3.84, 14.713], [10.25, 10.295, 21.879], [10.25, 8.858, 23.411], [10.19, 5.393, 19.742], [4.999, 9.174, 21.588], [8.499, 1.204, 21.397], [5.0, 7.707, 22.983], [1.548, 1.134, 19.102], [6.985, 9.259, 18.036], [1.496, 2.453, 22.984], [3.48, 3.766, 17.98], [6.743, 3.602, 23.406], [1.43, 6.175, 19.05], [8.363, 6.214, 19.332], [8.676, 1.402, 19.19], [8.501, 7.707, 22.984], [7.95, 5.544, 17.395], [6.746, 5.042, 21.882], [3.247, 5.042, 21.889], [3.546, 9.238, 18.184], [6.708, 3.092, 15.257], [1.499, 7.709, 22.988], [10.246, 1.162, 23.354], [9.02, 3.042, 16.268], [6.199, 9.492, 15.929], [7.099, 2.551, 19.555], [10.248, 5.045, 21.89], [8.502, 6.453, 21.401], [6.272, 4.618, 16.499], [10.274, 0.195, 19.768], [3.51, 2.442, 19.439], [8.499, 3.927, 21.596], [8.502, 9.176, 21.591], [2.994, 7.532, 19.099], [3.249, 6.414, 23.36], [4.505, 3.429, 13.21], [3.244, 1.16, 23.344], [1.498, 3.928, 21.601], [6.752, 6.411, 23.354], [6.059, 1.232, 16.166], [1.66, 10.105, 17.785], [4.994, 3.924, 21.591], [8.496, 2.456, 22.983], [10.246, 3.604, 23.416], [5.388, 1.567, 19.368], [3.223, -0.078, 19.774], [1.494, 6.456, 21.406], [4.951, 5.442, 17.872], [8.263, 5.639, 14.684], [3.212, 1.222, 12.657], [10.593, 4.954, 15.738], [7.036, 6.34, 13.618], [4.789, 6.459, 19.373], [1.079, 5.614, 14.267], [4.651, 1.274, 14.828], [7.833, 0.581, 17.507], [8.46, 2.566, 14.675], [7.837, 9.394, 14.96], [3.112, 8.49, 16.318], [3.6, 4.473, 14.399], [4.552, 7.951, 14.876], [5.069, 0.207, 17.789], [0.973, 8.887, 16.112], [2.888, 6.208, 14.194], [5.782, 6.036, 15.046], [5.661, 5.961, 12.401], [5.358, 8.078, 18.5], [7.65, 0.815, 14.761], [6.795, -0.08, 19.75], [7.473, 10.248, 11.303]]}, "run_times": ["melt and quench of 2 cells with the learned potential PET-MAD, 64 runs (167 atoms): 3,027 to 7,310 s each on 4 vCPUs (AMD EPYC, Intel Xeon).", "r²SCAN relaxation, 128 runs (167 atoms): 113 to 884 s each on 16 vCPUs (AMD EPYC, Intel Xeon).", "HSE06 single point, 4 runs (167 atoms): 478 to 940 s each on 16 vCPUs (AMD EPYC, Intel Xeon)."]}